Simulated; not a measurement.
{"fragment": "SiC(CH3)(NCH3)2", "formula": "SiC4H9N2", "face": "Ir(111)", "about": "Part of a network of reactions for the thermal atomic layer deposition of Ir on itself. The slab was cut from the crystal at rev-vdW-DF2's lattice (a = 3.859 Å), and is 11.1 Å thick, with its lowest 67% of atoms held. In rev-vdW-DF2's tests of this slab with Cl, CO and an adatom, a finer k-mesh than the energies' moved an energy of adsorption by up to 0.02 eV (1.0%), a wider cell (where the site was the same) by 0.05 eV (2.3%), and more held layers by 0.06 eV (2.9%), where the percentages are of those energies' mean size.", "method": "Plane-wave PAW DFT. rev-vdW-DF2 made the structures and vibrations, from starts that learned potentials proposed, and r²SCAN+rVV10, optB88-vdW and RPBE are single points on those structures. optB88-vdW is close kin to rev-vdW-DF2, so their agreement shows little, and RPBE has no dispersion, so it binds large fragments too weakly. A star marks what is adsorbed. Each fragment is alone in its cell on a clean face, where a film that grows is crowded and rough. Energies are electronic, with no zero-point energy unless they say so. The slab is Ir96, with its lowest 64 atoms held, in a cell of 1.03 nm² by 30 Å, with a dipole correction. Its k-mesh is 2×2 shifted for structures and 3×3 shifted for energies, which are extrapolated from a Gaussian smearing of 0.2 eV. Each energy had a search for lower electronic states. rev-vdW-DF2's also tested for a magnet, and the other methods have spin only where it found one. Free molecules and solids were relaxed in rev-vdW-DF2 too, in cells and meshes of their own, and each method has one cutoff for them and the slab. Atoms count as bonded within 1.22 times the sum of their covalent radii plus 0.1 Å, and hollows of different stacking aren't told apart. Wavenumbers are with the slab held still, so by the reduced mass the stretch of a bond to one of its atoms is too low, by up to about half where that atom is much the lighter.", "search": "The learned potential PET-MAD relaxed 112 starts, which were made by docking it at random sites. It then tried 96 changes to the lowest. Another learned potential relaxed 144 more starts. DFT relaxed 2 of the proposed structures.", "known_errors": ["Against 9 binding energies of H, O and small molecules on Ru, Rh and Ir, derived from measurements, the mean absolute error was 0.33 eV (29% of the mean size) in rev-vdW-DF2, 0.49 (43%) in r²SCAN+rVV10, 0.33 (29%) in optB88-vdW and 0.29 (25%) in RPBE. In rev-vdW-DF2, all of them were too strong. RPBE's error is mostly that of NH₃ and two alkanes, which it binds too weakly or not at all. In rev-vdW-DF2, 7 differences between them of over 0.2 eV (0.61 on average) were 25% off, and 100% had the right sign. So rev-vdW-DF2 missed our pass mark (0.2 eV and 25%, with differences under 50% off and 85% right in sign). Trends between faces are barely tested. No measured case had a halogen, a precursor or a large ligand, or was on Mo or a compound.", "A random 75 early fragments were searched again, about three times as hard and from another seed. In rev-vdW-DF2 that found a state over 0.1 eV lower (3% of a mean formation energy) in 6 of them, by at most 0.8 eV. The larger ones among them had had about 50 to 65 starts on PET-MAD, where later ones have 112."], "first_starts_that_became_something_else_on_PET-MAD": {"SiN(C(CH3)(NCH3))(CH3)*": 36, "Me-amd* + Si*": 32, "cyclo[C(CH3)(NCH3)N(CH3)Si]*": 19, "[CH3][N]1[Si]2[N]([CH3])[C]12[CH3]*": 14, "others": 8}, "formation_energy_eV": {"reaction": "4 CH4(g) + 2 NH3(g) + SiH4(g) → SiC(CH3)(NCH3)2* + 8.5 H2(g)", "rev-vdW-DF2": 3.82, "r²SCAN+rVV10": 4.17, "optB88-vdW": 3.92, "RPBE": 6.74, "range": "2.92 eV, 63% of their mean size (0.35 eV without RPBE)", "signs": "agree"}, "in_rev-vdW-DF2": {"bonded": "N to 2 Ir (×2); Si to 3 Ir", "bonds_to_the_slab_Å": {"N5–Ir(s)": [2.13, 2.19], "Si11–Ir(s)": [2.25, 2.45, 2.46], "N12–Ir(s)": [2.13, 2.2]}, "own_bonds_Å": {"C1–N5": 1.47, "N5–C6": 1.47, "C6–C7": 1.51, "C6–Si11": 1.98, "C6–N12": 1.47, "N12–C13": 1.47}, "bader_charge_e": 0.51, "bader_charges_e": {"C1": 0.3, "N5": -0.9, "C6": 0.09, "C7": 0.03, "Si11": 1.34, "N12": -0.9, "C13": 0.3}, "work_function_eV": {"clean": 5.75, "with_it": 3.9}, "d_band_centre_of_the_bonded_atoms_when_clean_eV": -2.13, "largest_move_of_a_slab_atom_Å": 0.5, "wavenumbers_cm-1": "112 124 130 146 156 211 223 243 260 275 331 343 367 384 397 469 507 539 630 722 806 991 1024 1064 1066 1075 1085 1104 1136 1203 1356 1373 1376 1384 1386 1411 1416 1444 1446 2832 2836 2933 2938 2945 3000 3002 3018 3034", "poses_and_their_eV_above_it_on_the_structures_mesh": [["N to 2 Ir (×2); Si to 3 Ir", 0.0], ["N to 2 Ir (×2); Si to 3 Ir", 0.09]], "structure_Å": "C1 0.00 0.00 2.76; H2 0.79 -0.45 2.13; H3 0.46 0.86 3.27; H4 -0.33 -0.76 3.48; N5 -1.13 0.45 1.92; C6 -2.26 0.99 2.68; C7 -2.26 0.83 4.18; H8 -3.15 1.32 4.61; H9 -1.38 1.33 4.61; H10 -2.26 -0.22 4.50; Si11 -2.26 2.76 1.78; N12 -3.40 0.45 1.92; C13 -4.52 -0.01 2.75; H14 -4.18 -0.79 3.46; H15 -5.32 -0.46 2.13; H16 -4.97 0.84 3.29; Ir(s) -2.26 -0.77 0.49; Ir(s) -0.79 1.62 0.18; Ir(s) -3.76 1.63 0.19; Ir(s) -2.28 4.17 0.02"}, "run_times": ["a search for a fragment's poses with the learned potential PET-MAD (112 atoms): 1,090 s on 16 vCPUs (AMD EPYC).", "relaxations with a learned potential, and not DFT (112 atoms): 37 s on one shared H100.", "rev-vdW-DF2 relaxation of a slab, 3 runs (96 to 112 atoms): 58 to 161 s each on 16 vCPUs (AMD EPYC).", "rev-vdW-DF2 single point on a slab, with a search for lower electronic states, 3 runs (96 to 112 atoms): 37 to 532 s each on 16 vCPUs (AMD EPYC).", "r²SCAN+rVV10 single point on a slab, with a search for lower electronic states, 2 runs (96 to 112 atoms): 276 to 465 s each on 16 vCPUs (AMD EPYC, Intel Xeon).", "optB88-vdW single point on a slab, with a search for lower electronic states, 2 runs (96 to 112 atoms): 70 to 245 s each on 16 vCPUs (AMD EPYC, Intel Xeon).", "RPBE single point on a slab, with a search for lower electronic states, 2 runs (96 to 112 atoms): 52 to 125 s each on 16 vCPUs (AMD EPYC, Intel Xeon).", "rev-vdW-DF2 force constants of an adsorbate by finite differences in the DFT code, 3 runs (112 atoms): 1,096 to 1,132 s each on 16 vCPUs (AMD EPYC, Intel Xeon)."]}